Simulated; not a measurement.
{"property": "binding energies and charge levels of a defect pair", "host": "β-Ga₂O₃", "formula": "Ga2O3", "space_group": "C2/m", "defect": "Ge on a site of Ga next to Mg on a site of Ga", "symbol": "Ge_Ga–Mg_Ga", "method": "The defects' values and the gaps are calculated by DFT, and not measured. The main ones are the hybrid HSE06's, with PBE0's and r²SCAN's beside them where those were obtained. The program is the DFT code, a plane-wave PAW code, at 420 eV, with one mean-value k-point in each supercell. In every functional the cell is held at r²SCAN's lattice, and the host's sites and the distances between them are r²SCAN's. At each charge r²SCAN relaxed many starts in the small cell (sites, bonds made or broken, spins and random moves), and the best of those in the main cell. HSE06 then relaxed the best few at the charges that might be stable, with further starts where a carrier might settle on one atom. PBE0, whose gap is wider, relaxed HSE06's lowest states again. Charged cells have Kumagai and Oba's correction (Phys. Rev. B 89, 195205), by our own code, with the static permittivity. Band edges are the perfect crystal's in the same functional, a hybrid's from a coarse mesh plus r²SCAN's change to a fine one, and they aren't shifted to the measured gap. As a check of the size, r²SCAN's lowest structures were relaxed again in the large cell. There is no spin–orbit coupling, dispersion term or vibrational energy. Each run's spin is collinear and fixed. Open shells with no net spin were tried only on dangling bonds in a covalent crystal, or where some moments had turned over by themselves. Holes on separate anions were mostly tried only with parallel spins, so their net spin is undecided.", "known_error": "Against 60 measured levels of pairs, most of them in Si and none a deep one in an oxide, this method's HSE06 missed by 0.09 eV on average and by at most 0.42, so close levels or spins may be in the wrong order, and 14 of the 60 came out metastable or at or beyond a band's edge. Against 18 measured binding energies HSE06 missed by 0.21 eV on average and by at most 0.74, nearly always binding too strongly. Other functionals' values weren't checked against measurements. Levels in wide-gap oxides and nitrides are probably less sure, since they move with the share of exact exchange. The large cell moved about 95% of r²SCAN's levels and bindings by 0.09 eV or less, though it tends to move a layered host's further. Searching 61 defects again, with three times the random moves, found a lower state in HSE06 for 5 of them, by 0.2 to 0.5 eV, and at 7 of 183 stable charges.", "definitions": "The two parts are nearest neighbours of their kinds of site, and an interstitial lies beside its partner or on an atom beside it. A binding energy is the separate parts' energy less the pair's, so it's positive where they attract. At a fixed charge the parts share it in the cheapest way that their counted states allow, which may leave a hole (h⁺) or an electron (e⁻) to the crystal. At a given Fermi level each has its own stable charge, and electrons come and go at that level. A neutral defect is the lowest of its neutral state and its charged ones with their carriers given to the crystal, at the band's edge or self-trapped. Each charge has the lowest sites, shape and spin that were found for it, so a level may join states on unlike sites. Levels are thermodynamic. Stable charges, structures and unlabelled values are HSE06's. A level at or just beyond an edge is of a localised state, and may lie inside the real gap, above all where HSE06's is too narrow. Another functional's values are for the same charges, from its own valence band, and may lie outside its own gap. They're left out where no such state was obtained in it, or its lowest isn't counted. A state isn't counted if a carrier has over 30% of its weight spread on the far half of the atoms, so shallow, hydrogen-like levels are missing, and such a donor or acceptor shows as charged across the gap. Nor is one in which the host breaks down at an extreme charge, by joining its anions with more holes than the parts bring or by further atoms leaving their sites, though most that have a milder charge's shape do count, as do most pairs with v_O at +2. Such states weren't searched in full. A state's energy is its cell's less the perfect cell's, with its electrons exchanged at the valence band's top and no reservoir for its atoms. Its nearest atoms are in Å from its middle. An atom's moment is the spin in its share of the cell, which can be a neighbour's dangling bond's. A small v is a vacancy.", "band_gap_eV": {"HSE06": 4.18, "PBE0": 4.9, "r2SCAN": 3.03}, "binding_energies": {"at_fixed_charge": [{"reaction": "Ge_Ga(+1) + Mg_Ga(0) → Ge_Ga–Mg_Ga(+1)", "binding_eV": {"HSE06": 0.17, "PBE0": 0.16, "r2SCAN": 0.17, "r2SCAN_in_the_large_cell": 0.19}}, {"reaction": "Ge_Ga(+1) + Mg_Ga(-1) → Ge_Ga–Mg_Ga(0)", "binding_eV": {"HSE06": 0.48, "PBE0": 0.48, "r2SCAN": 0.48, "r2SCAN_in_the_large_cell": 0.47}}], "by_fermi_level_in_HSE06": [{"fermi_level": "the host's own trapped hole's", "reaction": "Ge_Ga(+1) + Mg_Ga(+1) + e⁻ → Ge_Ga–Mg_Ga(+1)", "binding_eV": {"HSE06": 0.01}}, {"fermi_level": "mid-gap", "reaction": "Ge_Ga(+1) + Mg_Ga(-1) → Ge_Ga–Mg_Ga(0)", "binding_eV": {"HSE06": 0.48}}, {"fermi_level": "the conduction band's bottom", "reaction": "Ge_Ga(+1) + Mg_Ga(-1) → Ge_Ga–Mg_Ga(0)", "binding_eV": {"HSE06": 0.48}}], "between_neutral_defects_in_HSE06": {"binding_eV": {"HSE06": 3.88}, "with_their_carriers_in_the_crystal": ["Ge_Ga(+1)"]}, "further_apart_in_r2SCAN": {"charge": 0, "about": "Some pairings beyond nearest neighbours, on the nearest pair's kinds of site, each relaxed once at its spin, with no search. A negative energy means that it's bound more strongly.", "pairings": [{"sites_apart_Å": 4.47, "energy_above_the_nearest_pair_eV": {"r2SCAN": 0.18}}]}}, "stable_charges_in_HSE06": [1, 0], "charge_transition_levels": [{"transition": "(+1/0)", "above_valence_band_eV": {"HSE06": 0.47, "PBE0": 0.85, "r2SCAN": -0.07, "r2SCAN_in_the_large_cell": -0.04}, "below_conduction_band_in_HSE06_eV": 3.71}], "parts_alone": {"Ge_Ga": {"stable_charges_in_HSE06": [1], "charge_transition_levels": []}, "Mg_Ga": {"stable_charges_in_HSE06": [1, 0, -1], "charge_transition_levels": [{"transition": "(+1/0)", "above_valence_band_eV": {"HSE06": 0.39, "PBE0": 0.77}, "below_conduction_band_in_HSE06_eV": 3.79}, {"transition": "(0/-1)", "above_valence_band_eV": {"HSE06": 0.79, "PBE0": 1.18, "r2SCAN": 0.24, "r2SCAN_in_the_large_cell": 0.24}, "below_conduction_band_in_HSE06_eV": 3.4}]}}, "states": [{"method": "HSE06", "charge": 1, "stable_for_fermi_levels_eV": [0.0, 0.47], "net_spin_μB": 1, "structure": "One Ge lies on a 4-fold site of Ga, with 4 O at 1.73 to 1.77 Å. One Mg lies on a 6-fold site of Ga, with 6 O at 1.99 to 2.11 Å. Those two atoms are 3.35 Å apart. Its largest moments, in μB, are 0.58 on O and 0.38 on O.", "energy_eV": {"HSE06": 1345.588}, "of_which_Kumagai_Oba_correction_eV": 0.113, "nearest_atoms": ["Ge 0.09 0.78 1.48", "Mg -0.09 -0.78 -1.48", "O -0.35 0.81 -0.19", "O 1.04 2.23 1.79", "O 1.04 -0.69 1.72", "O -1.19 0.76 2.71", "O -0.35 -2.32 -0.26", "O -2.00 -0.75 -2.17", "O 2.00 -0.75 -1.30", "O 0.11 -2.35 -2.87", "O 0.11 0.83 -2.83", "O 2.41 -0.76 -3.60"], "next_state_found": {"method": "HSE06", "higher_by_eV": {"HSE06": 0.07}, "net_spin_μB": 1, "structure": "One Ge lies on a 6-fold site of Ga, with 6 O at 1.83 to 1.99 Å. One Mg lies on a 6-fold site of Ga, with 6 O at 1.97 to 2.13 Å. Those two atoms are 2.99 Å apart. Its largest moments, in μB, are 0.88 on O."}}, {"method": "HSE06", "charge": 0, "stable_for_fermi_levels_eV": [0.47, 4.18], "net_spin_μB": 0, "structure": "One Ge lies on a 4-fold site of Ga, with 4 O at 1.73 to 1.78 Å. One Mg lies on a 6-fold site of Ga, with 6 O at 1.99 to 2.13 Å. Those two atoms are 3.32 Å apart.", "energy_eV": {"HSE06": 1346.061}, "of_which_Kumagai_Oba_correction_eV": 0, "nearest_atoms": ["Ge 0.05 0.78 1.47", "Mg -0.05 -0.78 -1.47", "O -0.43 0.83 -0.19", "O 0.99 -0.69 1.76", "O 1.01 2.23 1.78", "O -1.23 0.77 2.70", "O 1.90 -0.75 -1.08", "O -0.45 -2.34 -0.26", "O -2.00 -0.75 -2.18", "O 0.10 -2.35 -2.88", "O 0.10 0.84 -2.85"], "next_state_found": {"method": "HSE06", "higher_by_eV": {"HSE06": 0.09}, "net_spin_μB": 0, "structure": "One Ge lies on a 4-fold site of Ga, with 4 O at 1.75 to 1.76 Å. One Mg lies on a 6-fold site of Ga, with 6 O at 2.00 to 2.21 Å. Those two atoms are 3.47 Å apart."}}], "search": {"charges_tried": [-2, -1, 0, 1, 2], "r2SCAN_relaxations_in_the_small_cell": 364, "r2SCAN_relaxations_in_the_main_cell": 19, "HSE06_relaxations": 13}, "host_crystal": {"lattice": "relaxed in r²SCAN", "primitive_cell_Å": ["0.0000 3.0389 0.0000", "-1.3883 0.0000 5.6397", "6.1273 -1.5195 0.0024"], "atoms_Å": ["Ga 0.7000 0.0000 1.6630", "Ga 4.0390 1.5195 3.9792", "Ga 3.9246 0.0000 1.0480", "Ga 0.8144 1.5195 4.5941", "O 1.1667 0.0000 3.4363", "O 3.5723 1.5195 2.2059", "O 2.0360 0.0000 0.3591", "O 2.7030 1.5195 5.2830", "O 5.0319 0.0000 4.2674", "O -0.2929 1.5195 1.3748"], "static_permittivity_in_r2SCAN_xx_yy_zz": [10.2, 10.4, 12.2], "supercells": {"small": {"atoms": 80, "nearest_image_Å": 9.5}, "main": {"atoms": 170, "nearest_image_Å": 12.6, "matrix": [[-2, -2, -1], [-4, 1, 0], [1, -1, -2]], "k_point": [0.23, -0.188, -0.083]}, "large": {"atoms": 340, "nearest_image_Å": 16.3}}}, "notes_on_the_results": {"notes_with_values_in_HSE06_unless_they_name_another_method": ["In HSE06 the host traps a hole by itself, 0.24 eV from the band's edge, so a further one that a defect holds no more than 0.05 eV deeper isn't counted."]}, "run_times": ["search of many r²SCAN relaxations, four at a time, in the small cell, 8 runs (80 atoms): 753 to 1,738 s each on 16 vCPUs (AMD EPYC).", "r²SCAN relaxation, in the main cell, 21 runs: 52 to 397 s each on 8 vCPUs (AMD EPYC).", "HSE06 band edges, in the primitive cell (10 atoms): 16 s on 32 vCPUs (AMD EPYC).", "r²SCAN band edges, in the primitive cell, 2 runs (10 atoms): 4 to 44 s each on 32 vCPUs (AMD EPYC).", "HSE06 relaxation, in the main cell, 14 runs: 7 to 21 s each on one H100.", "r²SCAN relaxation, in the large cell: 58 s on 32 vCPUs (AMD EPYC).", "r²SCAN relaxation, in the large cell, 2 runs: 7 to 10 s each on one H100.", "PBE0 relaxation, in the main cell, 4 runs: 6 to 11 s each on one H100.", "PBE0 band edges, in the primitive cell (10 atoms): 13 s on 32 vCPUs (AMD EPYC)."]}